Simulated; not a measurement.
{"formula": "Rb2Li2PuO6", "space_group": "R-3m", "property": "orbital make-up of the electronic states", "method": {"name": "r²SCAN, with Löwdin's projections of the states", "program": "our DFT code", "known_error": "In our tests on 61 crystals, our DFT code and VASP agreed within 0.05 eV on a centre and 1 point on a share nine times in ten, but another choice of orbitals often changes a share by 10 to 60% of itself, and typically moves a centre by 0.1 eV, or by 0.3 for an early metal's d and 0.7 for a metal's p."}, "notes": ["Our DFT code projects the states on free atoms' orbitals, made orthogonal by Löwdin's method, and our own script averages over energy, so counts and shares are approximate.", "A shell's centre is the mean energy of the middle 80% of its filled states, over all its element's atoms, and its marks are the means around their 10% and 90% points. Its count includes its share of the bonds, so a formally empty shell has one too.", "What a shell has below the lowest energy that is counted, as in the 2s bands of N, O and F, is left out, so its count can be short.", "Energies are from the valence-band top, and states are counted down to −12 eV, or −17 for Rb 4p. A shell may have gaps between its marks, so its centre is a mean and needn't be a level. Weight in a distant band can pull a mark far out, and the centre too.", "In reality the 5f states of Pu are much changed by spin–orbit coupling and by correlation, which are left out, so their figures are only a rough guide.", "The shares of the highest filled and the lowest empty state are means over any states that are degenerate with them. Those within 0.3 eV can differ, since a flatter band nearby can outweigh that state.", "The rest of the states lies in shells that aren't named, such as most elements' outer s, or in no orbital, as between the atoms. Most metals' empty p shells aren't projected on, so their neighbours' counts and shares take in part of that weight.", "The d shell of Pu is wide enough to take in part of the neighbours' states, so its weight in the filled states can be too high.", "These states are calculated without spin–orbit coupling, which would split Rb 4p.", "The remaining notes are on the crystal's structure and ground state.", "The ground state's two gaps alone don't show whether spin–orbit coupling has inverted the bands.", "With spin–orbit coupling a gap in r²SCAN is usually too narrow, unless the bands are inverted, so it needn't be nearer the real one than the gap without.", "r²SCAN can choose the wrong magnetic order, or give one to a crystal that really has none."], "caution": "The crystal's structure or ground state is in some doubt; see the notes after the results.", "values": {"filled_shells": {"Rb 4p": {"electrons_per_atom": 5.9, "centre_eV": -9.03, "lower_mark_eV": -9.2, "upper_mark_eV": -8.8}, "Pu 6d": {"electrons_per_atom": 1.7, "centre_eV": -3.08, "lower_mark_eV": -4.6, "upper_mark_eV": -2.7}, "Pu 5f": {"electrons_per_atom": 4.7, "centre_eV": -2.19, "lower_mark_eV": -2.7, "upper_mark_eV": -0.8}, "O 2p": {"electrons_per_atom": 4.7, "centre_eV": -1.79, "lower_mark_eV": -3.3, "upper_mark_eV": -0.2}}, "shares_within_0.3_eV_of_the_valence_band_top_percent": {"O 2p": 86, "Pu 5f": 7, "the rest": 6}, "shares_within_0.3_eV_of_the_conduction_band_bottom_percent": {"Pu 5f": 93, "O 2p": 5, "the rest": 2}, "shares_of_the_highest_filled_state_percent": {"O 2p": 84, "Pu 5f": 8, "the rest": 8}, "shares_of_the_lowest_empty_state_percent": {"Pu 5f": 93, "O 2p": 4, "the rest": 2}}, "structure": {"cell": {"a": 5.913, "c": 17.158}, "sites": [["Rb", "6c", 0, 0, 0.2191], ["Li", "6c", 0, 0, 0.4045], ["Pu", "3a", 0, 0, 0], ["O", "18h", 0.1532, 0.8468, 0.0684]], "relaxed_in": "r²SCAN", "starting_structure": "a calculated one from the Alexandria database"}, "ground_state": {"method": "r²SCAN", "program": "our DFT code", "energy_above_hull_meV_per_atom": 110, "magnetic_order": "ferrimagnetic"}, "notes_on_the_results": {"notes": ["The highest energy at which Rb 4p holds most of the states is −8.80 eV, and the next band begins 5.25 eV above that.", "The remaining notes are on the crystal's structure and ground state.", "Where a spin is spread over several atoms, as here, the gap in r²SCAN was typically about half of HSE06's in our tests."]}, "run_times": {"this_property": ["Our DFT code, r²SCAN single point with density of states (11 atoms, 6×6×6 k-mesh, 12×12×12 k-mesh for the density of states, spin-polarised): 41 s on 16 vCPUs (Intel Xeon)."]}}